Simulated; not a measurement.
{"material": "amorphous Al₅₅B₂₅Si₂₀ oxide", "family": "silicate glasses and oxynitrides", "design": {"base": "Al", "second": "B", "second_percent": 25, "third": "Si", "third_percent": 20, "fourth": null, "fourth_percent": 0, "nitrogen": 0}, "nominal_atomic_percent": {"Al": 21.15, "B": 9.62, "O": 61.54, "Si": 7.69}, "method": "One cell of this glass, which learned potentials quenched from the melt and DFT then relaxed. One cell's values scatter about the glass's. Springs kept the hot anions from pairing. So fast a quench leaves more disorder than a real glass has, and the composition may really crystallise or unmix. VASP then calculated the cells in r²SCAN+rVV10 at one k-point, without spin. A cell counts as relaxed if no force is over 0.15 eV/Å. A learned potential proposes how the ions follow a strain or a field, and directions in which it slides are pinned. That can leave one cell's modulus a fifth too high. The moduli are Voigt's averages, an upper bound. Neighbours are counted within 1.32 times the cation's usual distance to its three nearest anions, and their means are over the cations. The mean bond length averages each kind of bond's median. The formation energy is from the elements' crystals and molecules, whose runs had their own cutoff and k-meshes, with no correction. The electrons' responses are plain r²SCAN's. The spectrum is of independent electrons on a finer mesh, with the empty bands raised by HSE06's shift. Tauc's line is fitted where α is 30,000 to 200,000 per cm, and no gap is given where it ends well below the cells' lowest transitions. The index is at 633 nm, from ε∞ in a finite field, with that spectrum's dispersion.", "check_against_measurements": {"summary": "Against measurements on dense films and bulk glasses of oxides and oxynitrides, this method's mean error, and its root-mean-square error in a change, were: density 1% low and 5% (45 cases); Young's modulus 18% low and 21% (29 cases); index 1% high and 3% (34 cases); dielectric constant κ 3% low and 37% (76 cases); Tauc gap 13% low and 23% (31 cases, and 1 with no value). Over amorphous materials of all sorts, they were 1% high and 2% for 50 bond lengths, and 1% high and 13% for 53 coordination numbers. No formation energy or thermal conductivity was compared.", "properties": {"density": {"bar": "met", "least_change_taken_as_resolved": "12%"}, "Young's modulus": {"bar": "missed, with an error in a change of 21% (23% among films), against a bar of 11% and 64% for predicting no change", "least_change_taken_as_resolved": "26%"}, "refractive index": {"bar": "missed, with an error in a change of 4.1% among films, against a bar of 3.5% and 19% for predicting no change", "least_change_taken_as_resolved": "7%"}, "dielectric constant κ": {"bar": "missed, with an error in a change of 37% (45% among films), against a bar of 15% and 90% for predicting no change", "least_change_taken_as_resolved": "57%"}, "Tauc gap": {"bar": "missed, with an error in a change of 23%, against a bar of 9% and 39% for predicting no change", "least_change_taken_as_resolved": "26%"}, "mean bond length": {"bar": "missed, with an error in a change of 2.7% among films, against a bar of 2% and 22% for predicting no change", "least_change_taken_as_resolved": "4%"}, "mean coordination number": {"bar": "missed, with an error in a change of 13% (15% among films), against a bar of 10% and 69% for predicting no change", "least_change_taken_as_resolved": "17%"}}}, "atoms_in_the_cell": {"Al": 21, "B": 9, "O": 61, "Si": 8}, "density_g_per_cm3": 2.634, "youngs_modulus_gpa": 76.248, "mean_coordination": 4.053, "mean_bond_length_angstrom": 1.683, "formation_energy_ev_per_atom": -2.947, "static_dielectric_constant": 6.351, "refractive_index": 1.581, "tauc_gap_ev": 6.324, "bulk_modulus_gpa": 62.538, "shear_modulus_gpa": 29.398, "electronic_dielectric_constant": 2.467, "hse06_gap_between_levels_at_gamma_ev": 5.901, "failures": [], "structure_from_the_learned_potential": {"cubic_cell_side_angstrom": 10.571, "positions_angstrom": {"Al": [[5.671, 10.353, 1.029], [5.121, 9.206, 5.822], [6.402, 4.134, 3.598], [3.134, 0.865, 0.675], [3.429, 5.321, 7.606], [9.474, 3.801, 10.07], [10.314, 1.771, 8.365], [4.351, 6.458, 5.009], [7.075, 1.624, 9.686], [3.574, 5.138, 2.639], [7.515, 6.816, 4.879], [4.249, 7.892, 1.59], [9.022, 2.019, 3.529], [8.406, 9.619, 0.798], [7.144, 2.849, 1.36], [8.833, 9.976, 8.432], [0.982, 6.317, 9.332], [8.984, 4.796, 7.667], [0.559, 1.602, 1.119], [5.344, 1.569, 5.503], [3.731, 3.615, 4.971]], "B": [[2.145, 9.017, 2.888], [3.953, 10.496, 3.445], [9.031, 4.479, 4.844], [8.263, 1.152, 6.152], [9.303, 7.82, 6.797], [6.17, 5.923, 7.221], [2.265, 3.123, 2.282], [6.674, 7.646, 0.108], [1.023, 6.825, 6.737]], "O": [[1.147, 2.119, 7.395], [4.728, 0.144, 4.615], [10.071, 9.426, 0.893], [7.458, 2.7, 3.059], [5.788, 1.518, 8.568], [0.9, 3.514, 1.932], [2.151, 5.154, 10.016], [7.877, 8.162, 0.017], [1.561, 0.092, 0.323], [4.354, 0.291, 2.146], [2.816, 6.446, 3.526], [5.202, 9.807, 7.471], [6.186, 4.322, 1.706], [10.544, 2.314, 10.147], [7.781, 4.986, 4.462], [7.373, 5.466, 7.635], [10.019, 5.365, 9.107], [1.086, 7.985, 9.898], [8.974, 7.256, 5.635], [2.693, 8.595, 1.714], [6.336, 1.405, 0.764], [1.068, 8.387, 3.458], [3.177, 3.91, 1.417], [10.496, 10.287, 8.968], [2.7, 3.68, 3.582], [0.008, 7.525, 7.32], [4.75, 4.287, 10.089], [4.345, 6.163, 1.323], [6.914, 1.243, 6.067], [0.273, 5.928, 2.977], [4.441, 10.536, 10.202], [1.13, 6.571, 5.431], [8.89, 0.837, 7.392], [7.807, 3.09, 10.337], [3.642, 2.254, 6.122], [8.477, 8.578, 7.543], [6.677, 8.938, 4.924], [9.714, 3.763, 3.793], [5.012, 5.95, 7.928], [7.137, 9.805, 2.14], [9.314, 4.534, 1.176], [2.702, 10.024, 3.639], [7.957, 0.065, 9.869], [3.144, 3.67, 8.229], [5.001, 5.31, 3.735], [5.564, 8.468, 0.486], [9.179, 3.184, 8.305], [2.933, 2.276, 10.213], [2.198, 1.722, 2.037], [7.453, 7.308, 3.18], [9.702, 1.379, 2.103], [6.495, 6.308, 10.458], [3.936, 8.007, 5.592], [3.543, 5.083, 5.87], [6.072, 6.416, 5.875], [9.576, 4.589, 6.024], [3.249, 0.789, 8.1], [5.354, 3.021, 4.543], [1.89, 6.29, 7.693], [9.074, 1.34, 5.092], [5.059, 8.446, 3.024]], "Si": [[4.713, 0.313, 8.572], [6.636, 8.676, 3.31], [3.147, 3.863, 10.188], [5.492, 5.263, 0.531], [10.314, 4.528, 2.402], [0.59, 9.469, 10.277], [2.721, 2.204, 7.552], [1.269, 6.848, 3.863]]}}, "structure_relaxed_by_dft": {"cubic_cell_side_angstrom": 10.554, "positions_angstrom": {"Al": [[5.662, 10.335, 1.028], [5.111, 9.192, 5.808], [6.397, 4.13, 3.598], [3.135, 0.856, 0.685], [3.416, 5.311, 7.605], [9.45, 3.79, 10.053], [10.29, 1.757, 8.358], [4.341, 6.447, 5.01], [7.054, 1.626, 9.666], [3.581, 5.139, 2.636], [7.499, 6.8, 4.867], [4.238, 7.884, 1.565], [9.019, 2.006, 3.521], [8.409, 9.612, 0.802], [7.131, 2.84, 1.362], [8.812, 9.952, 8.429], [0.979, 6.3, 9.312], [8.971, 4.782, 7.659], [0.565, 1.601, 1.114], [5.337, 1.568, 5.501], [3.725, 3.608, 4.971]], "B": [[2.126, 9.022, 2.866], [3.938, 10.49, 3.443], [9.03, 4.47, 4.844], [8.248, 1.149, 6.152], [9.274, 7.809, 6.781], [6.162, 5.92, 7.222], [2.266, 3.121, 2.284], [6.679, 7.638, 0.091], [1.022, 6.825, 6.724]], "O": [[1.134, 2.114, 7.382], [4.72, 0.147, 4.61], [10.071, 9.384, 0.901], [7.453, 2.691, 3.058], [5.76, 1.515, 8.555], [0.903, 3.518, 1.92], [2.162, 5.15, 9.988], [7.881, 8.166, 10.549], [1.559, 0.095, 0.324], [4.348, 0.3, 2.144], [2.802, 6.446, 3.502], [5.185, 9.772, 7.462], [6.182, 4.316, 1.713], [10.526, 2.31, 10.131], [7.774, 4.972, 4.467], [7.372, 5.464, 7.626], [10.007, 5.344, 9.097], [1.106, 7.964, 9.873], [8.958, 7.267, 5.602], [2.686, 8.598, 1.694], [6.318, 1.405, 0.764], [1.041, 8.388, 3.425], [3.181, 3.913, 1.413], [10.475, 10.266, 8.962], [2.703, 3.678, 3.58], [10.546, 7.499, 7.316], [4.759, 4.276, 10.069], [4.35, 6.158, 1.316], [6.897, 1.227, 6.074], [0.248, 5.923, 2.988], [4.429, 10.511, 10.19], [1.139, 6.593, 5.417], [8.877, 0.825, 7.389], [7.783, 3.09, 10.32], [3.646, 2.246, 6.121], [8.446, 8.56, 7.536], [6.665, 8.922, 4.908], [9.706, 3.747, 3.788], [4.998, 5.94, 7.928], [7.138, 9.789, 2.133], [9.289, 4.517, 1.176], [2.687, 10.018, 3.634], [7.947, 0.076, 9.864], [3.142, 3.655, 8.218], [5.001, 5.315, 3.735], [5.563, 8.457, 0.473], [9.152, 3.167, 8.287], [2.939, 2.264, 10.202], [2.198, 1.721, 2.036], [7.427, 7.277, 3.164], [9.7, 1.348, 2.104], [6.507, 6.294, 10.44], [3.922, 7.999, 5.568], [3.537, 5.075, 5.868], [6.059, 6.413, 5.871], [9.584, 4.596, 6.022], [3.226, 0.77, 8.088], [5.35, 3.022, 4.541], [1.886, 6.278, 7.68], [9.06, 1.366, 5.098], [5.047, 8.446, 2.995]], "Si": [[4.692, 0.297, 8.562], [6.624, 8.657, 3.293], [3.154, 3.853, 10.176], [5.498, 5.254, 0.53], [10.293, 4.521, 2.399], [0.602, 9.443, 10.264], [2.71, 2.189, 7.541], [1.258, 6.855, 3.847]]}}, "run_times": ["melt and quench on the learned potential PET-MAD-S 1.6 (with VASP's single points, to correct its pressure), 6 runs (99 to 104 atoms): 3,934 to 8,852 s each on 4 vCPUs (AMD EPYC, Intel Xeon).", "r²SCAN+rVV10 relaxation in VASP, 6 runs (99 to 104 atoms): 181 to 474 s each on 16 vCPUs (AMD EPYC, Intel Xeon).", "r²SCAN response to a field in VASP, 4 runs (99 to 104 atoms): 768 to 1,307 s each on 16 vCPUs (AMD EPYC).", "r²SCAN+rVV10 force constants in VASP, 4 runs (99 to 104 atoms): 564 to 629 s each on 16 vCPUs (AMD EPYC, Intel Xeon).", "r²SCAN+rVV10 elastic constants in VASP, 6 runs (99 to 104 atoms): 710 to 942 s each on 16 vCPUs (AMD EPYC, Intel Xeon).", "HSE06 levels in VASP, 4 runs (99 to 104 atoms): 94 to 126 s each on 16 vCPUs (AMD EPYC, Intel Xeon).", "r²SCAN optical spectrum in VASP, 4 runs (99 to 104 atoms): 550 to 749 s each on 16 vCPUs (AMD EPYC).", "r²SCAN response to a field in VASP (again, by damped steps, as the Born charges had missed their sum rule) (104 atoms): 1,020 s on 16 vCPUs (Intel Xeon)."]}